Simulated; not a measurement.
{"formula": "SrCaAg2P2", "space_group": "P-3m1", "property": "phonon spectrum", "method": {"name": "harmonic phonons by finite displacements in r²SCAN", "program": "The DFT code for the forces and phonopy 4.13 for the interpolation, with our own scripts for the force constants and sums", "known_error": "In our tests of r²SCAN on insulators without moments, the highest optical frequency at Γ, without any longitudinal shift, was typically 1.3% from the measured one (91 crystals) and the entropy at 298 K 1.2% (62), with nine in ten within about 6 and 4%, but one soft polar mode was 30% too low."}, "notes": ["The force constants are from frozen waves at 4 distinct wavevectors, on a superlattice that is at least 8 Å across.", "The LO–TO splitting is from Born charges and ε∞ found by perturbation theory with r²SCAN.", "The optical frequencies at Γ are without the shift of the longitudinal modes.", "On a superlattice under 10 Å across the displacements may be off by 5% or more, since it has few of the long waves on which they rest.", "The sums over the modes are given whether or not the crystal survives to each temperature, and leave out anharmonicity and thermal expansion.", "An instability between the calculated wavevectors could be missed, as could a weak one to a uniform strain.", "The Debye temperature is that of a Debye spectrum with the same mean frequency, and can lie far from the usual one, which rests on the sound waves.", "The dispersion's lines are in the reciprocal axes of the conventional cell, and run from Γ up to the wave that doubles the primitive cell. A point with * is interpolated, which is least sure for the lowest branches, and can make a real mode imaginary. At ζ = 0 the longitudinal modes have their shift for that direction. On a superlattice under 10 Å across, a low mode with * can be off by half or more, as one was in our test of HfVGe."], "values": {"has_imaginary_modes": false, "highest_frequency_cm-1": 304, "optical_frequencies_at_gamma_cm-1": [78, 78, 81, 83, 101, 101, 138, 149, 149, 178, 219, 243, 243, 252, 252], "highest_longitudinal_frequency_at_gamma_cm-1": 286, "frequencies_at_zone_boundary_cm-1": {"A": [48, 48, 51, 51, 64, 69, 108, 108, 126, 138, 148, 148, 208, 248, 248, 248, 248, 248], "M": [48, 62, 79, 84, 97, 101, 115, 118, 126, 132, 136, 149, 172, 187, 280, 284, 298, 304], "L": [66, 67, 69, 73, 99, 103, 106, 120, 129, 129, 140, 149, 170, 183, 281, 284, 300, 301]}, "dispersion_cm-1": {"(ζ, 0, 0)": {"ζ = 0": [0, 0, 0, 78, 78, 81, 83, 101, 103, 138, 149, 158, 178, 219, 243, 252, 252, 286], "ζ = 1/8*": [29, 30, 56, 75, 77, 85, 86, 101, 111, 136, 148, 156, 172, 211, 248, 257, 261, 289], "ζ = 1/4*": [52, 52, 67, 77, 93, 98, 99, 101, 120, 132, 147, 149, 169, 196, 262, 269, 278, 295], "ζ = 3/8*": [52, 61, 77, 78, 98, 101, 108, 117, 125, 131, 139, 148, 177, 183, 275, 279, 292, 302], "ζ = 1/2": [48, 62, 79, 84, 97, 101, 115, 118, 126, 132, 136, 149, 172, 187, 280, 284, 298, 304]}, "(ζ, ζ, 0)": {"ζ = 0": [0, 0, 0, 78, 78, 81, 83, 101, 103, 138, 149, 158, 178, 219, 243, 252, 252, 286], "ζ = 1/6*": [58, 63, 63, 80, 89, 99, 107, 108, 121, 129, 146, 153, 169, 189, 268, 272, 282, 297], "ζ = 1/4*": [59, 68, 76, 85, 91, 111, 111, 118, 124, 131, 137, 162, 173, 177, 283, 283, 296, 302], "ζ = 1/3*": [64, 64, 76, 89, 103, 103, 110, 129, 129, 131, 131, 163, 175, 175, 287, 287, 299, 304], "ζ = 1/2": [48, 62, 79, 84, 97, 101, 115, 118, 126, 132, 136, 149, 172, 187, 280, 284, 298, 304]}, "(0, 0, ζ)": {"ζ = 0": [0, 0, 0, 78, 78, 83, 101, 101, 105, 149, 149, 178, 193, 243, 243, 247, 252, 252], "ζ = 1/8*": [13, 13, 21, 75, 75, 82, 102, 102, 106, 149, 149, 172, 197, 243, 243, 248, 252, 252], "ζ = 1/4*": [26, 26, 40, 69, 69, 79, 105, 105, 111, 149, 149, 160, 203, 244, 244, 248, 251, 251], "ζ = 3/8*": [38, 38, 55, 60, 60, 74, 107, 107, 119, 147, 148, 148, 206, 246, 246, 248, 250, 250], "ζ = 1/2": [48, 48, 51, 51, 64, 69, 108, 108, 126, 138, 148, 148, 208, 248, 248, 248, 248, 248]}}, "density_of_states": {"bin_width_cm-1": 20, "percent_of_modes": [0, 1, 6, 14, 9, 14, 14, 7, 8, 3, 1, 0, 2, 6, 12, 2]}, "mean_frequency_cm-1": 151, "mean_frequency_by_element_cm-1": {"Sr": 111, "Ca": 158, "Ag": 99, "P": 220}, "debye_temperature_of_the_mean_frequency_K": 290, "widest_gap_cm-1": 0, "zero_point_energy_meV_per_atom": 28.1, "vibrational_free_energy_meV_per_atom": {"50 K": 27, "100 K": 22, "200 K": 0, "298 K": -33, "600 K": -178, "1000 K": -430}, "vibrational_entropy_J_per_K_mol_atoms": {"50 K": 4.8, "100 K": 13.9, "200 K": 27.8, "298 K": 37.0, "600 K": 53.9, "1000 K": 66.5}, "isochoric_heat_capacity_J_per_K_mol_atoms": {"50 K": 9.2, "100 K": 17.1, "200 K": 22.2, "298 K": 23.6, "600 K": 24.6, "1000 K": 24.8}, "isochoric_specific_heat_at_298_K_J_per_g_K": 0.35, "mean_on_site_force_constant_N_per_m": {"Sr": 68, "Ca": 62, "Ag": 79, "P": 101}, "rms_displacement_along_one_axis_at_298_K_Å": {"Sr": 0.097, "Ca": 0.105, "Ag": 0.107, "P": 0.101}, "rms_displacement_along_one_axis_at_0_K_Å": {"Sr": 0.044, "Ca": 0.054, "Ag": 0.044, "P": 0.055}, "rms_displacement_by_axis_at_298_K_Å": {"Sr": {"c": 0.093, "perpendicular to c": 0.1}, "Ca": {"c": 0.096, "perpendicular to c": 0.11}, "Ag": {"c": 0.124, "perpendicular to c": 0.098}, "P": {"c": 0.127, "perpendicular to c": 0.085}}}, "structure": {"cell": {"a": 4.366, "c": 8.008}, "sites": [["Sr", "1a", 0, 0, 0], ["Ca", "1b", 0, 0, 0.5], ["Ag", "2d", "1/3", "2/3", 0.2678], ["P", "2d", "1/3", "2/3", 0.7399]], "relaxed_in": "r²SCAN", "starting_structure": "a calculated one from the Open Quantum Materials Database"}, "ground_state": {"method": "r²SCAN", "program": "dft", "energy_above_hull_meV_per_atom": 11, "magnetic_order": "none"}, "notes_on_the_results": {"notes": ["The zone's boundary is listed only where a wave doubles the cell. The softest mode there has 51% of its kinetic energy on Ag, 36% on Sr and 13% on P, and moves the atoms mostly perpendicular to c. Sr moves furthest.", "The spectrum has no gap wider than 6 cm⁻¹.", "The remaining notes are on the crystal's structure and ground state.", "At its size, the gap in r²SCAN is typically 20 to 40% too narrow, by our tests, and can be under half the real one."]}, "run_times": {"this_property": ["r²SCAN single point (6 atoms, 576 k-points): 15 s on 4 vCPUs (AMD EPYC).", "r²SCAN single point, 25 runs: from 16 s (6 atoms, 576 k-points) to 38 s (12 atoms, 288 k-points) on 16 vCPUs (AMD EPYC), summing to 11 min.", "r²SCAN DFPT permittivity and Born charges with their ground state (6 atoms, 375 k-points, further k-points of its own for the field's response): 38 s on 16 vCPUs (AMD EPYC).", "phonopy, phonon spectrum and thermal properties from given force constants (6 atoms): 2 s on 4 vCPUs (AMD EPYC).", "phonopy, phonon density of states from given force constants (6 atoms): 1 s on 4 vCPUs (AMD EPYC).", "phonopy, phonon dispersion from given force constants (6 atoms): 1 s on 4 vCPUs (AMD EPYC).", "Together these used 3.1 vCPU-hours."]}}